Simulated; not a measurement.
{"formula": "Na2Cu4S3", "space_group": "C2/m", "property": "self-trapping of a carrier as a small polaron", "of": {"carrier": "electron"}, "method": {"name": "r²SCAN supercell at one k-point, searched from several distortions in PBEsol, with the carrier's self-interaction avoided by taking its energy from an orbital of the distorted, neutral cell and its forces from a run with a twentieth of it, and corrected for the cell's size", "program": "VASP 6.6.1, with our DFT code for the permittivities, and pydefect 0.10.1 for the correction", "known_error": "In 34 cases in oxides and halides, of which only three were free holes, it agreed with measurement on whether a carrier traps itself."}, "notes": ["The remaining notes are on the crystal's structure and ground state.", "r²SCAN puts Cu's and Ag's filled d levels too high, so such a compound's gap is typically 0.6 to 1.1 eV too narrow, and can close."], "caution": "Some of these results are doubtful; see the notes after them.", "structure": {"cell": {"a": 15.959, "b": 3.798, "c": 10.198, "beta": 107.92}, "sites": [["Na", "4i", 0.1688, 0, 0.3423], ["Na", "4i", 0.3122, 0, 0.1573], ["Cu", "4i", 0.0896, 0, 0.0079], ["Cu", "4i", 0.0863, 0, 0.5869], ["Cu", "4i", 0.475, 0, 0.8676], ["Cu", "4i", 0.4843, 0, 0.6178], ["S", "4i", 0.0282, 0, 0.7722], ["S", "4i", 0.3355, 0, 0.8859], ["S", "4i", 0.3509, 0, 0.4554]], "relaxed_in": "r²SCAN", "starting_structure": "a measured one from the Crystallography Open Database"}, "values": {"trapping_energy_eV": null}, "ground_state": {"method": "r²SCAN", "program": "our DFT code", "energy_above_hull_meV_per_atom": 19, "magnetic_order": "none"}, "notes_on_the_results": {"notes": ["The supercell has 54 atoms, and its images lie 9.8 Å apart. In that cell, at one mean-value k-point, away from Γ, VASP relaxed four starting distortions with PBEsol. In r²SCAN, at that k-point, the undistorted cell's lowest empty orbital is 63% on Cu and 34% on S, counting only what lies within spheres about the atoms, which would miss much of it if it is s-like. The electron's level is the energy of the lowest empty orbital of the distorted, neutral cell.", "Self-trapping energy: not settled, since from one starting structure its level reached the other band edge, which a semilocal gap puts too near, and the method can't follow it there."]}, "run_times": {"this_property": ["Our DFT code, r²SCAN single point (18 atoms, 36 k-points): 15 s on 4 vCPUs (AMD EPYC).", "Our DFT code, r²SCAN DFPT permittivity and Born charges with their ground state (18 atoms, 36 k-points): 5.8 min on 16 vCPUs (AMD EPYC).", "Our DFT code, r²SCAN DFPT Γ-point phonons with their ground state (18 atoms, 36 k-points): 30 min on 16 vCPUs (AMD EPYC)."]}}